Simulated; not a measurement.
{"material": "amorphous Si₃₁In₁₁Te₅₈", "family": "selector and phase-change alloys", "design": {"base": "Te", "second": "In", "second_percent": 11, "third": "Si", "third_percent": 31, "fourth": null, "fourth_percent": 0}, "nominal_atomic_percent": {"In": 11.0, "Si": 31.0, "Te": 58.0}, "method": "One cell of this glass, which learned potentials quenched from the melt and DFT then relaxed. One cell's values scatter about the glass's. The melts were cooled under a load, which was chosen to bring six trial glasses near their measured densities. So fast a quench leaves more disorder than a real glass has, and the composition may really crystallise or unmix. VASP then calculated the cells in r²SCAN+rVV10 at one k-point, without spin. A cell counts as relaxed if no force is over 0.15 eV/Å. A learned potential proposes how the ions follow a strain or a field, and directions in which it slides are pinned. That can leave one cell's modulus a fifth too high. The moduli are Voigt's averages, an upper bound. Neighbours are counted within 0.4 Å of the sum of their covalent radii but not across four-membered rings, and their means are over the atoms. The mean bond length averages each kind of bond's median. The formation energy is from the elements' crystals and molecules, whose runs had their own cutoff and k-meshes, with no correction. The electrons' responses are plain r²SCAN's. The spectrum is of independent electrons on a finer mesh, with the empty bands raised by HSE06's shift. Tauc's line is fitted where α is 100,000 to 400,000 per cm. The index is at 1550 nm, from that spectrum alone. The index leaves out the defects' absorption, below the Tauc gap or under 0.25 eV in r²SCAN. A nearly gapless cell's index can be a fifth from the others'.", "check_against_measurements": {"summary": "Against measurements on chalcogenide films and glasses, this method's mean error, and its root-mean-square error in a change, were: density 3% low and 4% (32 cases, and 1 with no value); Young's modulus 14% low and 20% (32 cases); index 7% high and 11% (18 cases); dielectric constant κ 4% high and 24% (8 cases, and 2 with no value); Tauc gap 22% low and 29% (27 cases). Over amorphous materials of all sorts, they were 1% high and 2% for 50 bond lengths, and 1% high and 13% for 53 coordination numbers. Between like materials the Tauc gap did no better than predicting no change. There were too few cases to judge dielectric constant κ. No formation energy or thermal conductivity was compared.", "properties": {"density": {"bar": "met", "least_change_taken_as_resolved": "10%"}, "Young's modulus": {"bar": "missed, with an error in a change of 20%, against a bar of 13% and 44% for predicting no change", "least_change_taken_as_resolved": "22%"}, "refractive index": {"bar": "missed, with an error in a change of 11%, against a bar of 3.5% and 22% for predicting no change", "least_change_taken_as_resolved": "13%"}, "mean bond length": {"bar": "missed, with an error in a change of 2.7% among films, against a bar of 2% and 22% for predicting no change", "least_change_taken_as_resolved": "4%"}, "mean coordination number": {"bar": "missed, with an error in a change of 13% (15% among films), against a bar of 10% and 69% for predicting no change", "least_change_taken_as_resolved": "17%"}}, "failed": {"Tauc gap, between like materials": "an error in a change of 29%, against a bar of 9% and 24% for predicting no change"}}, "atoms_in_the_cell": {"In": 12, "Si": 32, "Te": 60}, "density_g_per_cm3": 4.773, "youngs_modulus_gpa": 25.075, "mean_coordination": 2.788, "mean_bond_length_angstrom": 2.602, "formation_energy_ev_per_atom": -0.057, "bulk_modulus_gpa": 19.044, "shear_modulus_gpa": 9.791, "failures": [], "structure_from_the_learned_potential": {"cubic_cell_side_angstrom": 15.091, "positions_angstrom": {"In": [[3.372, 9.168, 10.825], [11.127, 0.948, 4.682], [9.028, 14.281, 6.256], [13.866, 11.988, 13.074], [6.222, 11.962, 13.717], [14.849, 9.075, 6.738], [0.062, 14.584, 8.93], [15.02, 6.107, 10.19], [13.542, 10.604, 10.547], [5.856, 6.017, 0.245], [6.558, 11.517, 3.291], [2.371, 5.904, 6.005]], "Si": [[13.046, 14.787, 1.711], [6.872, 1.382, 3.649], [2.916, 10.436, 1.274], [11.482, 6.685, 14.599], [2.507, 14.924, 6.046], [8.475, 4.308, 3.235], [4.552, 1.214, 4.084], [3.648, 2.75, 14.016], [6.741, 13.593, 10.083], [2.858, 9.493, 14.251], [0.604, 8.384, 2.945], [9.144, 7.927, 2.262], [0.479, 0.84, 5.327], [11.943, 4.851, 0.929], [3.279, 3.009, 3.239], [14.958, 10.578, 3.385], [6.716, 11.243, 7.202], [11.262, 13.399, 9.477], [11.704, 2.868, 14.79], [9.875, 11.497, 9.115], [13.025, 0.49, 11.94], [3.82, 5.575, 9.002], [2.429, 3.385, 12.122], [7.965, 5.765, 9.125], [13.593, 1.892, 13.738], [7.935, 11.587, 10.394], [6.449, 0.833, 12.706], [11.214, 7.821, 7.872], [10.832, 4.767, 3.041], [14.897, 7.455, 0.892], [9.791, 4.891, 11.701], [4.281, 0.208, 12.175]], "Te": [[4.366, 4.99, 4.335], [0.957, 11.293, 5.498], [5.964, 4.329, 8.504], [12.926, 8.719, 15.022], [1.8, 4.262, 8.218], [7.377, 2.722, 1.553], [1.627, 7.268, 14.216], [8.785, 7.254, 7.208], [0.849, 2.905, 3.944], [10.889, 9.305, 10.046], [0.188, 14.443, 11.746], [15.013, 3.754, 12.541], [7.936, 14.124, 3.508], [10.892, 1.037, 1.341], [5.323, 10.227, 5.42], [7.908, 6.613, 11.533], [0.516, 9.064, 9.402], [9.648, 3.914, 9.409], [14.385, 1.66, 7.359], [9.237, 11.203, 6.647], [1.824, 11.223, 12.773], [12.189, 3.66, 4.81], [10.684, 0.484, 8.32], [3.127, 4.167, 0.931], [11.183, 13.805, 12.03], [3.189, 0.315, 14.42], [5.233, 9.069, 13.552], [7.718, 0.757, 10.535], [4.753, 12.203, 1.161], [12.145, 9.589, 6.281], [8.959, 10.447, 2.31], [2.442, 13.434, 8.049], [8.647, 10.932, 12.67], [5.971, 3.283, 13.114], [7.353, 14.565, 14.563], [0.785, 11.769, 1.37], [7.229, 6.592, 3.278], [9.55, 3.018, 13.423], [6.143, 13.699, 7.604], [13.31, 12.522, 8.316], [15.015, 6.861, 4.907], [8.04, 2.893, 5.341], [11.174, 7.226, 3.554], [11.968, 6.106, 12.167], [12.744, 5.948, 8.134], [13.857, 14.326, 4.137], [3.38, 5.767, 11.516], [12.445, 2.166, 10.232], [3.763, 7.738, 7.711], [4.123, 1.724, 6.519], [3.511, 13.999, 3.915], [14.919, 0.814, 0.503], [12.436, 10.948, 3.297], [14.412, 5.026, 1.384], [3.148, 8.517, 2.893], [9.097, 7.455, 14.829], [4.577, 12.902, 11.351], [6.38, 9.904, 9.318], [3.131, 1.632, 10.401], [12.388, 12.456, 0.799]]}}, "structure_relaxed_by_dft": {"cubic_cell_side_angstrom": 15.118, "positions_angstrom": {"In": [[3.316, 9.11, 10.812], [11.104, 0.987, 4.715], [8.975, 14.08, 6.404], [14.008, 12.223, 13.415], [6.222, 11.913, 13.773], [14.868, 9.06, 6.829], [15.027, 14.661, 8.787], [15.05, 6.169, 10.357], [13.699, 10.873, 10.754], [6.068, 6.036, 15.052], [6.48, 11.623, 3.29], [2.343, 5.857, 6.066]], "Si": [[13.081, 14.956, 1.874], [6.875, 1.369, 3.573], [2.832, 10.45, 1.298], [11.581, 6.735, 14.561], [2.467, 15.046, 6.044], [8.485, 4.352, 3.094], [4.558, 1.213, 3.992], [3.7, 2.747, 14.061], [6.796, 13.573, 10.102], [2.896, 9.541, 14.283], [0.554, 8.39, 3.015], [9.113, 8.0, 2.122], [0.475, 1.001, 5.353], [12.013, 4.901, 0.863], [3.349, 3.075, 3.19], [14.926, 10.575, 3.478], [6.689, 11.189, 7.221], [11.286, 13.35, 9.402], [11.838, 2.903, 14.79], [9.91, 11.419, 9.108], [13.064, 0.465, 11.89], [3.833, 5.522, 9.059], [2.463, 3.347, 12.159], [7.962, 5.667, 9.163], [13.666, 1.822, 13.725], [7.975, 11.564, 10.384], [6.51, 0.723, 12.801], [11.239, 7.724, 8.004], [10.841, 4.848, 2.93], [14.935, 7.546, 0.91], [9.872, 4.905, 11.752], [4.345, 0.14, 12.219]], "Te": [[4.385, 5.027, 4.396], [0.918, 11.315, 5.581], [5.964, 4.23, 8.584], [12.96, 8.793, 15.071], [1.781, 4.23, 8.302], [7.361, 2.696, 1.468], [1.621, 7.333, 14.244], [8.809, 7.148, 7.263], [0.895, 2.971, 3.85], [11.02, 9.319, 10.106], [0.216, 14.509, 11.577], [15.07, 3.709, 12.502], [7.996, 14.149, 3.603], [10.944, 1.144, 1.329], [5.261, 10.261, 5.408], [7.91, 6.545, 11.551], [0.518, 9.063, 9.476], [9.656, 3.825, 9.493], [14.301, 1.832, 7.331], [9.212, 11.067, 6.641], [1.94, 11.27, 12.777], [12.141, 3.767, 4.743], [10.614, 0.406, 8.279], [3.239, 4.258, 0.912], [11.281, 13.751, 11.968], [3.207, 0.318, 14.456], [5.298, 9.05, 13.709], [7.803, 0.683, 10.636], [4.646, 12.251, 1.172], [12.122, 9.422, 6.345], [8.798, 10.5, 2.1], [2.4, 13.593, 8.062], [8.686, 10.979, 12.672], [6.046, 3.194, 13.114], [7.396, 14.499, 14.687], [0.602, 11.665, 1.347], [7.189, 6.622, 3.066], [9.617, 3.11, 13.55], [6.133, 13.669, 7.618], [13.303, 12.493, 8.164], [15.02, 6.838, 4.967], [8.04, 2.954, 5.213], [11.12, 7.318, 3.464], [12.061, 6.178, 12.128], [12.839, 5.885, 8.243], [13.973, 14.435, 4.226], [3.427, 5.726, 11.6], [12.429, 2.186, 10.233], [3.846, 7.663, 7.727], [4.194, 1.734, 6.436], [3.332, 14.115, 3.839], [14.971, 0.68, 0.452], [12.414, 11.043, 3.48], [14.486, 5.084, 1.265], [3.094, 8.541, 2.938], [9.204, 7.58, 14.718], [4.618, 12.863, 11.368], [6.358, 9.88, 9.353], [3.271, 1.618, 10.452], [12.024, 12.726, 1.28]]}}, "run_times": ["melt and quench on a learned NEP in LAMMPS, and an anneal on PET-MAD-S 1.6, 6 runs (96 to 104 atoms): 879 to 958 s each on 4 vCPUs (AMD EPYC).", "r²SCAN+rVV10 relaxation in VASP, 6 runs (96 to 104 atoms): 585 to 1,510 s each on 16 vCPUs (AMD EPYC, Intel Xeon).", "r²SCAN response to a field in VASP, with no result: 87 s on 16 vCPUs (AMD EPYC).", "r²SCAN+rVV10 elastic constants in VASP, 6 runs (96 to 104 atoms): 825 to 1,290 s each on 16 vCPUs (AMD EPYC, Intel Xeon).", "HSE06 levels in VASP, 4 runs (96 to 104 atoms): 154 to 250 s each on 16 vCPUs (AMD EPYC).", "r²SCAN optical spectrum in VASP, 4 runs (96 to 104 atoms): 390 to 591 s each on 16 vCPUs (AMD EPYC, Intel Xeon).", "r²SCAN response to a field in VASP, 3 runs (96 to 104 atoms): 906 to 2,755 s each on 16 vCPUs (AMD EPYC, Intel Xeon).", "r²SCAN+rVV10 force constants in VASP, 3 runs (96 to 104 atoms): 577 to 833 s each on 16 vCPUs (AMD EPYC, Intel Xeon)."]}